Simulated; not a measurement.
{"material": "amorphous Al₂SiO₅", "defect": "Ge in place of Al", "method": "These results are calculated by density functional theory, in the hybrid HSE06 unless a key names another functional. The film is modelled by 6 periodic cells, with no surface, which were chosen from 8 for a low energy, a wide gap and few dangling bonds. First the learned potential PET-MAD-S 1.6 quenched them from the melt at about 70 K/ps, with springs to keep hot anions from pairing. r²SCAN then aged each by keeping whichever of over 100 local disturbances lowered it, and r²SCAN+rVV10 relaxed it to zero stress. Plain r²SCAN then relaxed its atoms once more. Each site is a random Al atom of a cell. The film only relaxes about the defect, and isn't melted or annealed with it, so an impurity that was there during growth may be bonded otherwise. Our plane-wave PAW DFT code relaxed each charge at fixed volume and spin, first in r²SCAN (500 eV) from distorted starts and from the neighbouring charges' structures, and then in HSE06 (450 eV) from the best of those, at the k-point (¼, ¼, ¼), with Γ too for the band edges. Spin–orbit coupling and zero-point motion are left out. Charged cells have Kumagai and Oba's correction, and vertical levels that of Gake et al., both in our own code, with the film's dielectric constants from perturbation theory in r²SCAN, at Γ in one to three of its cells.", "known_error": "In our tests, mostly on vacancies, H and main-group guests in oxides and nitrides, a site's thermodynamic level in HSE06 moved by 0.05 eV in VASP at the same structures (root mean square), by 0.2 in a cell four times as large, and by 0.2 with 60% more starts, which moved a mean of six sites by 0.1. Most hardly moved, and a few by 1 eV or more. Those starts moved HSE06's vertical levels by 0.4 eV, and formation energies in both HSE06 and r²SCAN by 0.2, apart from two sites in Si₃N₄. Where we compared them, HSE06's gaps of such cells lay from about 1.5 eV under measured ones (SiO₂ and AlN) to about 1 over (Nb₂O₅), so whether a level near an edge is in a real film's gap isn't settled.", "check_against_measurements": "In HSE06, eleven vertical levels in amorphous oxides were 0.9 eV from measured absorption, photoemission and detrapping energies (root mean square), which misses our bar of 0.6, though an absorption also has the attraction that these leave out. The error in a change was 1.2 eV, against 2.1 for predicting none. HSE06's thermodynamic levels in two silicate glasses failed against redox potentials in melts: under 80% of pairs were in order, and changes were worse than predicting none. A melt compensates each charge and these cells don't, and the errors follow the defect's charge, by about 1 eV for each unit.", "warnings": ["Some of these results are doubtful; see the notes after them."], "definitions": "A level is the Fermi level at which two relaxed charges are equal in energy, whatever barrier lies between them. A vertical level keeps the atoms of its first charge, and has no attraction between electron and hole. Each method's edges are its own highest filled and lowest empty levels of the same cell with nothing added. They can be tail states, and they and the film's own traps can lie on the miscoordinated atoms that a fast quench leaves. U is the level at which a charge gains an electron less that at which it loses one. It is given only at sites where every carrier is on or beside the defect, and the spin on the Ge changes in both steps with no bond between anions made or broken, so its mean needn't be the difference of the mean levels. A carrier counts as spread if under about half of it lies in a sphere of 15 atoms' volume. So small a cell can't hold a shallow, hydrogen-like state. A state with no unpaired electron is spin-restricted. Each method has its own state of each charge, which is the lowest that it found, except that one with a spread carrier has to be 0.7 eV lower to count, and one with a carrier trapped elsewhere 0.5 eV. Charges that weren't tried can be lower, as the film itself can trap further carriers. A bond is any contact within 0.45 Å of the covalent radii's sum that no third atom bridges at over 80°. Formation energies have the Fermi level at the method's own valence edge, and exchange atoms with Ge and fcc Al. They leave out what the glass itself gained, where undoing the defect shows a gain. If the Ge held all the change, its formal valence would be the charge plus 3. An atom's spin or share is that in its Voronoi cell.", "charges_tried": ["+1", "0", "−1"], "site": "3 of 6", "place_angstrom": [10.49, 7.97, 8.12], "bonds_of_the_Al_that_was_there_in_r2scan": "O at 1.77, O at 1.80, O at 1.81, O at 1.86, O at 1.94 Å", "the_host_cells_atoms_by_number_of_bonds_in_r2scan": {"Al": {"4": 16, "5": 12}, "O": {"2": 29, "3": 41}, "Si": {"4": 13, "5": 1}}, "structure_before_relaxing_made_from_the_r2scan_host": {"lattice_angstrom": [[10.836, -0.052, -0.068], [-0.042, 11.033, 0.379], [-0.039, 0.373, 11.604]], "positions_angstrom": {"Al1": [4.49, 10.91, 2.69], "Al2": [7.6, 1.71, 7.31], "Al3": [3.92, 1.87, 10.89], "Al4": [9.33, 0.58, 4.63], "Al5": [1.07, 10.72, 7.01], "Al6": [8.08, 1.33, 10.91], "Al7": [3.64, 9.95, 5.71], "Al8": [3.08, 2.95, 3.03], "Al9": [7.51, 7.66, 7.08], "Al10": [2.18, 7.51, 7.16], "Al11": [1.83, 11.22, 3.83], "Al12": [6.96, 8.62, 1.97], "Al13": [2.19, 4.21, 10.55], "Al14": [5.76, 9.87, 7.3], "Al15": [3.35, 7.99, 3.95], "Al16": [9.15, 9.67, 6.65], "Al17": [6.52, 4.99, 7.15], "Al18": [3.69, 4.76, 7.68], "Al19": [0.63, 6.58, 3.05], "Al20": [6.01, 3.89, 3.07], "Al21": [1.27, 1.67, 9.15], "Al22": [0.73, 4.82, 7.98], "Al23": [4.48, 9.98, 11.96], "Al24": [3.67, 1.08, 7.48], "Al25": [9.79, 9.84, 0.86], "Al26": [8.98, 8.54, 3.68], "Al27": [6.01, 0.95, 4.86], "O28": [10.24, 7.44, 3.68], "O29": [5.06, 4.54, 6.18], "O30": [5.78, 8.12, 7.89], "O31": [2.93, 9.26, 12.14], "O32": [4.68, 3.32, 11.36], "O33": [6.28, 11.39, 8.22], "O34": [3.66, 9.77, 3.82], "O35": [6.63, 1.58, 10.04], "O36": [5.32, 7.27, 10.34], "O37": [10.09, 2.98, 1.81], "O38": [1.07, 9.0, 7.48], "O39": [0.77, 4.08, 6.37], "O40": [5.44, 10.29, 5.57], "O41": [0.46, 4.22, 11.29], "O42": [1.55, 10.29, 2.42], "O43": [3.02, 5.22, 11.67], "O44": [6.98, 7.52, 0.69], "O45": [7.69, 6.14, 8.09], "O46": [8.68, 1.22, 3.03], "O47": [7.25, 7.9, 3.64], "O48": [4.18, 0.28, 0.52], "O49": [7.74, 1.16, 5.55], "O50": [2.31, 2.41, 10.42], "O51": [10.23, 0.45, 0.96], "O52": [0.27, 0.42, 9.72], "O53": [9.72, 9.72, 8.47], "O54": [9.01, 9.88, 4.8], "O55": [10.26, 11.16, 6.45], "O56": [3.3, 7.43, 8.5], "O57": [2.97, 8.24, 5.68], "O58": [4.37, 3.88, 2.26], "O59": [5.69, 5.25, 0.71], "O60": [5.45, 10.11, 10.52], "O61": [1.9, 0.93, 7.68], "O62": [3.3, 1.22, 3.03], "O63": [0.28, 3.15, 8.94], "O64": [5.45, 9.47, 1.87], "O65": [0.24, 5.54, 1.71], "O66": [1.48, 5.52, 4.14], "O67": [8.82, 10.72, 10.93], "O68": [1.76, 3.27, 1.99], "O69": [2.75, 5.69, 6.45], "O70": [9.67, 4.9, 9.25], "O71": [4.7, 1.49, 6.03], "O72": [7.65, 5.92, 10.69], "O73": [6.75, 6.55, 5.87], "O74": [0.23, 9.13, 12.43], "O75": [4.26, 1.16, 9.24], "O76": [7.45, 0.59, 0.84], "O77": [3.0, 3.52, 4.79], "O78": [11.04, 1.0, 3.51], "O79": [6.07, 0.63, 3.05], "O80": [3.57, 3.02, 7.27], "O81": [3.94, 10.32, 7.51], "O82": [6.73, 5.32, 3.59], "O83": [9.31, 7.89, 6.76], "O84": [5.51, 2.81, 4.39], "O85": [8.62, 9.25, 2.06], "O86": [2.08, 10.88, 5.56], "O87": [7.45, 9.45, 6.97], "O88": [6.99, 2.94, 2.04], "O89": [8.87, 1.14, 8.38], "O90": [9.55, 7.43, 9.52], "O91": [2.03, 7.73, 2.71], "O92": [0.68, 6.58, 7.8], "O93": [9.08, 2.73, 10.78], "O94": [2.31, 4.74, 8.9], "O95": [7.19, 3.38, 7.35], "O96": [5.13, 5.57, 8.38], "O97": [4.78, 7.05, 3.93], "Si98": [5.76, 0.45, 9.37], "Si99": [4.46, 3.11, 5.73], "Si100": [4.83, 7.16, 8.81], "Si101": [6.31, 6.68, 4.28], "Si102": [10.15, 1.42, 2.19], "Si103": [8.62, 6.16, 9.44], "Si104": [10.14, 3.61, 10.1], "Si105": [9.62, 10.96, 9.47], "Si106": [6.41, 6.71, 11.4], "Si107": [1.71, 8.96, 1.54], "Si108": [1.9, 4.72, 5.42], "Si109": [0.46, 4.01, 1.42], "Si110": [4.44, 4.26, 0.63], "Si111": [7.24, 1.39, 2.17], "Ge112": [10.49, 7.97, 8.12]}}, "gap_in_hse06_ev": 5.9, "gap_in_r2scan_ev": 4.75, "levels": [{"charges": "+1/0", "above_valence_edge_in_hse06_ev": 4.38, "below_conduction_edge_in_hse06_ev": 1.52, "above_valence_edge_in_r2scan_ev": 3.37}, {"charges": "0/−1", "above_valence_edge_in_hse06_ev": 3.55, "below_conduction_edge_in_hse06_ev": 2.35, "above_valence_edge_in_r2scan_ev": 2.63}, {"charges": "+1/−1", "above_valence_edge_in_hse06_ev": 3.97, "below_conduction_edge_in_hse06_ev": 1.94, "above_valence_edge_in_r2scan_ev": 3.0}], "vertical_levels": [{"from_charge": "0", "to_charge": "+1", "above_valence_edge_in_hse06_ev": 1.93, "below_conduction_edge_in_hse06_ev": 3.98}, {"from_charge": "0", "to_charge": "−1", "above_valence_edge_in_hse06_ev": 6.01, "below_conduction_edge_in_hse06_ev": -0.1, "notes_on_hse06": ["Here it lies within the conduction band."]}, {"from_charge": "−1", "to_charge": "0", "above_valence_edge_in_hse06_ev": 0.94, "below_conduction_edge_in_hse06_ev": 4.96}], "u_by_charge_in_hse06_ev": {"0": -0.82}, "states_in_hse06": [{"charge": "+1", "unpaired_electrons": 0, "lowest_of_the_charges_tried_at_fermi_levels": "below 3.97 eV", "formation_energy_in_r2scan_ev": 2.17, "correction_included_in_hse06_ev": 0.32, "bonds_of_the_added_Ge": "O at 1.77, O at 1.79, O at 1.81, O at 1.83, O at 1.96 Å", "unpaired_electrons_tried_in_either_method": [0], "starts": {"HSE06": 1, "r²SCAN": 7}, "largest_force_ev_per_angstrom": 0.023, "relaxed_positions_of_atoms_that_moved_over_0.15_angstrom": {"Al13": [2.35, 4.16, 10.63], "O32": [4.25, 3.49, 11.21], "O43": [2.9, 5.41, 11.75], "Si110": [4.31, 4.38, 0.65]}}, {"charge": "0", "unpaired_electrons": 1, "carriers": "on or beside the defect", "formation_energy_in_r2scan_ev": 5.54, "bonds_of_the_added_Ge": "O at 1.89, O at 1.89, O at 1.94, O at 2.03, O at 2.04 Å", "atoms_with_most_spin": [{"atom": "Ge112", "spin": 0.53}, {"atom": "O90", "spin": 0.12, "from_the_added_atom_angstrom": 1.9, "bonds": "Si at 1.58, Ge at 1.89 Å"}, {"atom": "O92", "spin": 0.11, "from_the_added_atom_angstrom": 1.9, "bonds": "Al at 1.76, Al at 1.89, Ge at 1.94 Å"}, {"atom": "O38", "spin": 0.11, "from_the_added_atom_angstrom": 2.0, "bonds": "Al at 1.77, Al at 1.86, Ge at 2.04 Å"}], "other_minima": [{"uncorrected_energy_over_this_in_hse06_ev": 0.68, "unpaired_electrons": 1}], "unpaired_electrons_tried_in_either_method": [1], "starts": {"HSE06": 2, "r²SCAN": 13}, "largest_force_ev_per_angstrom": 0.034, "relaxed_positions_of_atoms_that_moved_over_0.15_angstrom": {"O59": [5.57, 5.33, 0.8], "O70": [9.61, 5.0, 9.42], "O72": [7.41, 5.81, 10.69], "O83": [9.38, 7.87, 6.97], "O90": [9.12, 7.53, 9.63], "Si103": [8.44, 6.12, 9.51], "Ge112": [10.54, 7.98, 8.46]}}, {"charge": "−1", "unpaired_electrons": 0, "carriers": "on or beside the defect", "lowest_of_the_charges_tried_at_fermi_levels": "above 3.97 eV", "formation_energy_in_r2scan_ev": 8.18, "correction_included_in_hse06_ev": 0.14, "bonds_of_the_added_Ge": "O at 1.88, O at 2.11, O at 2.17, O at 2.27 Å", "unpaired_electrons_tried_in_either_method": [0, 2], "starts": {"HSE06": 2, "r²SCAN": 17}, "largest_force_ev_per_angstrom": 0.042, "relaxed_positions_of_atoms_that_moved_over_0.15_angstrom": {"Al4": [9.12, 0.54, 4.8], "Al11": [1.98, 11.2, 3.79], "Al16": [9.28, 9.5, 6.75], "Al26": [8.95, 8.24, 4.3], "O38": [1.04, 9.06, 7.28], "O42": [1.7, 10.29, 2.37], "O46": [8.82, 1.25, 3.15], "O73": [6.55, 6.51, 5.89], "O78": [11.35, 1.11, 3.42], "O83": [9.01, 7.8, 6.13], "O87": [7.56, 9.42, 7.23], "O88": [7.07, 2.93, 2.17], "O90": [9.32, 7.55, 9.41], "Si102": [10.29, 1.41, 2.26], "Si111": [7.36, 1.39, 2.27], "Ge112": [11.09, 8.12, 9.15]}}], "notes_on_the_results": {"warnings": ["HSE06 often shares a hole between two O in silica, as at five of our six sites of Al there, where spin resonance finds it on one."]}}